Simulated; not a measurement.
{"formula": "Sc3Zr3NiTe2", "space_group": "P-62m", "property": "Bader charges", "method": {"name": "r²SCAN, with Bader's analysis of the density", "program": "our DFT code", "known_error": "In our tests on over 100 crystals, our DFT code's and VASP's mean charges of an element differed by 0.01 e in the median, and by about 0.3 e at most, in perchlorates, where our DFT code's match a calculation with all the electrons."}, "notes": ["A Bader charge is not an oxidation state: in a salt it's usually smaller, and in an alloy it also counts how the atoms share the space.", "Our own script averages the atoms' charges, and gives any maximum of the density on a bond between two like atoms of a non-metal or metalloid to those atoms.", "Electrons between the atoms, as in an electride, count as an atom's unless the density has a maximum there.", "The values leave out spin–orbit coupling."], "caution": "The crystal's structure or ground state is in some doubt; see the notes after the results.", "structure": {"cell": {"a": 7.77, "c": 3.631}, "sites": [["Sc", "3f", 0.2384, 0, 0], ["Zr", "3g", 0.5966, 0, 0.5], ["Ni", "1b", 0, 0, 0.5], ["Te", "2c", "1/3", "2/3", 0]], "relaxed_in": "r²SCAN", "starting_structure": "a calculated one from the Open Quantum Materials Database"}, "values": {"mean_charges_e": {"Sc": 1.33, "Zr": 0.65, "Ni": -2.3, "Te": -1.83}, "mean_basin_volumes_Å3": {"Sc": 12.4, "Zr": 21.1, "Ni": 25.4, "Te": 32.0}}, "ground_state": {"method": "r²SCAN", "program": "our DFT code", "energy_above_hull_meV_per_atom": 52, "magnetic_order": "antiferromagnetic", "kind_of_order_is_decided_in_this_method": false}, "notes_on_the_results": {"notes": ["The remaining notes are on the crystal's structure and ground state.", "Another structure of this formula, one from OQMD in space group P-62m too but with its atoms arranged differently, lies 42 meV per atom below the crystal.", "The magnetic order is undecided, since the lowest states are too close to rank with confidence. Only some starts reach its moments, and DFT often gives such a metal moments that the real one lacks, so this one's may not be real."]}, "run_times": {"this_property": ["Our DFT code, r²SCAN single point with Bader charges (18 atoms, 512 k-points, spin-polarised): 3.3 min on 16 vCPUs (AMD EPYC)."]}}